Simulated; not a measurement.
{"material": "amorphous SiO₂/largely crystalline HfO₂ with an oxide layer of 75% Gd and 25% Ge", "family": "dipole layers between amorphous silica and largely crystalline hafnia", "design": {"dopant": "Ge", "codopant": "Gd", "share": 75}, "added_cations_1e14_per_cm2": {"Gd": 5.44, "Ge": 1.81}, "method": "Learned potentials made this structure. NEP89 quenched the two films, and PET-MAD relaxed them, and then, with every mass set to 25 u, melted the middle of the stack at 5000 K, held it at 3200 K for 4.5 ps, cooled it to 1400 K in 9 ps and then to 100 K, and relaxed it. r²SCAN in VASP at 420 eV (PAW, Γ point, dipole correction) then relaxed it for up to 12 steps, towards 0.12 eV/Å. Atoms tagged 0 stayed where the potentials put them, and those tagged 2 moved as one body. A threshold shift is the vacuum step of a blank, which is the same stack with a layer of HfO₂, less this stack's. The learned potential is poor for open 4f shells, so it melted Y in place of Gd, and only the DFT relaxation tells the two apart. There Gd is trivalent, with its 4f electrons held in the core, so their levels are left out of the gap. Our DFT code has no PAW file of Eu, Gd or Yb with 4f in the core, so VASP calculated these cells. The undoped ones are our DFT code's.", "check_against_measurements": "This method missed its check: for six elements, differences between mean shifts were 0.32 V off, where 0.25 was allowed and predicting no change gives 0.44. That supports a large change's direction, and not its size. The other quantities are unchecked. Measured with Gd alone, in other stacks: about −0.35 V from a cap of unknown dose, though +0.11 V without the gate's silicon overlayer (Caraveo-Frescas et al., Applied Physics Letters, 2012). No measured shift was compared for Ge.", "limits": "There is no silicon channel, gate metal or fixed charge, and the layer was put at the interface by hand. The potentials have no explicit long-range electrostatics. PET-MAD's energies favour large dipoles more than r²SCAN's do, so it probably exaggerates differences between layers. The slab's free faces can set its gap. The melt's height is fixed by an assumed volume for each oxide, which the added thickness mostly repeats.", "note": "This is one small glass. Its step scatters from glass to glass by 0.6 to 1.2 V, depending on the layer, so only the mean of many is a prediction. A state's shares are of its weight inside VASP's PAW spheres, and another division would give other shares.", "zero_of_the_shifts": "The blank only adds HfO₂ to HfO₂, which should shift nothing, yet its vacuum step lies 0.26 ± 0.05 V from that of the stack with no layer, for an unknown cause. So the zero of these shifts is unsure by about that much, and those from the blank were mostly more negative than the measured ones.", "threshold_shift_of_all_cells_V": {"mean": -0.382, "standard_error": 0.074, "cells": 127, "mean_from_the_stack_with_no_layer": -0.122}, "r2SCAN": {"vacuum_step_hafnia_less_silica_eV": -1.276, "slab_gap_eV": 4.443, "highest_filled_state_shares": {"O": 0.95, "Si": 0.0, "Hf": 0.05, "Gd": 0.0, "Ge": 0.0}, "lowest_empty_state_shares": {"O": 0.26, "Si": 0.02, "Hf": 0.44, "Gd": 0.22, "Ge": 0.06}, "threshold_shift_V": 0.508, "largest_force_left_eV_per_angstrom": 0.557, "dopants": {"Gd": {"effective_coordination_number": 5.91, "oxygen_bond_angstrom": 2.286, "share_of_its_oxygens_on_Si": 0.26, "share_of_its_oxygens_on_Hf": 0.74}, "Ge": {"effective_coordination_number": 3.97, "oxygen_bond_angstrom": 1.759, "share_of_its_oxygens_on_Si": 0.5, "share_of_its_oxygens_on_Hf": 0.38}}, "Si_O_Si_bridges": 43, "oxygens_on_one_Si": 10, "O_O_bonds": 0}, "structure_from_the_learned_potentials": {"cell_angstrom": [10.5, 10.5, 29.0], "elements": "O Si Si O O Si Si O O Si O O O O O O Si Si O O O O O Si O O O O O Si O O Si Si Si O O O O O Si O Si O O Si O Si O O O O O O Si Si Si O Si O Si O O O O O Si Si Si O O O O O Hf O O O O O Hf O Hf O Hf O O O O Hf O O O O O Hf O Hf Hf O Hf O O Hf Hf O O O O Hf O O Hf O O Hf Hf O Hf Hf O Hf Hf O O O Hf O O O O Hf O Hf O O Hf Hf O O O O O O O O O O Gd O O O Gd Ge Gd Gd O Gd O O O O O Ge Gd", "tags": "100010010110110111110011000011111010011100101100100110011100101100100111222212212121221211222221122221211212112212211212111111212112211222111111111111111111111111111", "positions_angstrom": [[0.351, 6.766, 10.323], [0.858, 0.258, 6.419], [0.683, 7.931, 6.071], [0.767, 7.976, 7.701], [3.488, 1.422, 15.041], [5.648, 7.048, 6.326], [1.409, 3.101, 6.484], [1.739, 7.854, 12.374], [6.904, 7.275, 5.273], [3.821, 1.378, 11.373], [8.476, 7.752, 10.78], [8.52, 2.298, 7.946], [4.491, 2.79, 11.829], [6.63, 1.523, 9.701], [2.857, 6.079, 7.791], [1.046, 2.87, 18.224], [1.767, 7.464, 10.814], [5.618, 3.204, 12.878], [7.829, 10.24, 11.202], [1.972, 8.81, 9.925], [10.346, 3.455, 6.226], [1.143, 9.414, 5.537], [1.842, 4.396, 10.017], [9.105, 9.234, 10.97], [4.306, 6.373, 5.67], [8.108, 4.556, 6.725], [7.948, 8.412, 7.358], [8.141, 2.042, 5.473], [10.015, 9.26, 12.309], [7.71, 2.638, 9.304], [5.046, 4.312, 13.898], [8.556, 5.94, 8.915], [4.353, 8.236, 15.252], [8.178, 8.204, 5.737], [6.442, 0.107, 10.434], [1.36, 10.481, 7.942], [1.685, 6.778, 5.543], [3.042, 1.724, 9.99], [6.246, 9.439, 9.331], [3.07, 6.568, 10.403], [8.206, 0.493, 6.027], [6.148, 6.028, 7.474], [8.539, 3.793, 11.865], [6.993, 0.261, 7.122], [8.732, 2.847, 10.554], [0.623, 8.622, 13.332], [1.627, 2.932, 8.071], [8.802, 3.104, 6.55], [10.002, 9.545, 9.626], [5.395, 8.51, 7.055], [6.852, 3.969, 8.976], [6.937, 3.786, 12.197], [2.984, 5.036, 15.374], [9.749, 0.4, 6.541], [2.838, 5.842, 6.197], [2.618, 3.121, 9.314], [4.514, 5.394, 14.969], [4.799, 6.875, 14.393], [6.639, 9.308, 7.79], [1.596, 1.596, 5.851], [9.242, 6.402, 10.323], [2.412, 4.269, 5.911], [4.337, 9.57, 14.291], [5.036, 0.276, 11.271], [9.667, 7.594, 5.548], [8.064, 9.692, 5.032], [2.972, 5.408, 9.282], [0.899, 9.18, 8.792], [7.376, 5.182, 8.042], [5.48, 5.107, 16.26], [9.0, 5.282, 11.46], [3.939, 4.09, 8.999], [4.674, 6.594, 22.156], [4.344, 8.343, 23.967], [3.195, 10.094, 23.542], [7.152, 4.844, 23.921], [8.862, 10.371, 18.252], [9.597, 8.346, 23.965], [7.195, 10.097, 21.962], [6.387, 9.966, 18.239], [0.531, 1.344, 22.435], [6.319, 6.684, 18.33], [5.788, 4.843, 22.443], [0.96, 2.084, 14.776], [3.198, 3.093, 23.539], [1.9, 4.849, 23.918], [0.118, 7.547, 14.404], [7.201, 6.588, 21.96], [6.345, 3.119, 18.207], [7.498, 10.147, 19.916], [4.671, 3.094, 22.148], [4.67, 10.096, 22.157], [9.922, 6.597, 22.152], [1.899, 1.344, 23.908], [9.596, 4.849, 23.968], [2.26, 10.031, 19.804], [0.778, 8.297, 20.198], [8.451, 6.594, 23.545], [5.786, 1.346, 22.446], [9.594, 1.34, 23.963], [8.449, 3.095, 23.55], [0.35, 4.449, 16.274], [1.946, 3.098, 21.955], [10.13, 1.372, 18.787], [10.108, 4.792, 18.485], [7.201, 3.094, 21.963], [6.152, 1.324, 20.285], [9.922, 3.098, 22.159], [0.83, 1.358, 20.351], [7.588, 10.28, 16.49], [9.916, 10.094, 22.146], [7.155, 8.344, 23.913], [9.622, 3.194, 15.117], [1.946, 10.091, 21.954], [1.95, 6.593, 21.955], [7.53, 3.117, 19.869], [2.216, 6.645, 19.775], [4.34, 1.348, 23.967], [4.835, 8.33, 18.587], [3.198, 6.593, 23.543], [8.874, 6.4, 18.096], [2.314, 3.069, 19.85], [7.551, 6.546, 19.896], [3.621, 6.706, 18.258], [6.17, 4.844, 20.32], [3.658, 9.946, 18.263], [0.537, 4.848, 22.44], [3.355, 8.318, 20.151], [1.902, 8.346, 23.912], [3.612, 3.097, 18.012], [8.625, 8.352, 19.878], [8.449, 10.093, 23.544], [7.152, 1.348, 23.922], [9.989, 8.439, 18.415], [6.08, 8.384, 20.299], [4.342, 4.84, 23.962], [0.535, 8.347, 22.437], [5.784, 8.345, 22.443], [3.273, 4.838, 20.058], [5.986, 1.961, 13.878], [9.03, 3.074, 18.316], [8.665, 1.387, 20.212], [8.631, 8.523, 16.609], [3.298, 1.333, 20.036], [0.788, 4.861, 20.116], [2.665, 0.949, 12.409], [5.727, 1.083, 16.362], [2.881, 7.997, 15.784], [6.615, 3.124, 16.027], [5.484, 8.284, 16.441], [9.33, 3.31, 13.179], [0.809, 10.108, 18.324], [2.266, 3.117, 16.3], [5.32, 0.474, 14.714], [4.859, 4.906, 18.543], [1.361, 6.584, 15.848], [0.859, 6.763, 18.06], [4.87, 1.265, 18.482], [8.49, 1.706, 15.923], [8.181, 4.557, 15.59], [8.677, 4.843, 20.043], [1.261, 9.878, 14.165], [6.885, 10.066, 14.676], [2.105, 0.875, 14.065], [7.4, 6.689, 16.407]]}, "structure_after_r2SCAN": {"cell_angstrom": [10.5, 10.5, 29.0], "elements": "O Si Si O O Si Si O O Si O O O O O O Si Si O O O O O Si O O O O O Si O O Si Si Si O O O O O Si O Si O O Si O Si O O O O O O Si Si Si O Si O Si O O O O O Si Si Si O O O O O Hf O O O O O Hf O Hf O Hf O O O O Hf O O O O O Hf O Hf Hf O Hf O O Hf Hf O O O O Hf O O Hf O O Hf Hf O Hf Hf O Hf Hf O O O Hf O O O O Hf O Hf O O Hf Hf O O O O O O O O O O Gd O O O Gd Ge Gd Gd O Gd O O O O O Ge Gd", "tags": "100010010110110111110011000011111010011100101100100110011100101100100111222212212121221211222221122221211212112212211212111111212112211222111111111111111111111111111", "positions_angstrom": [[0.402, 6.766, 10.274], [0.858, 0.258, 6.419], [0.683, 7.931, 6.071], [0.767, 7.976, 7.701], [3.547, 1.23, 15.176], [5.648, 7.048, 6.326], [1.409, 3.101, 6.484], [1.822, 7.83, 12.332], [6.904, 7.275, 5.273], [3.861, 1.318, 11.376], [8.523, 7.73, 10.788], [8.52, 2.298, 7.946], [4.569, 2.709, 11.863], [6.702, 1.519, 9.754], [2.857, 6.079, 7.791], [1.477, 2.836, 18.143], [1.824, 7.455, 10.771], [5.832, 2.991, 12.796], [7.861, 10.204, 11.244], [2.01, 8.807, 9.889], [10.346, 3.455, 6.226], [1.143, 9.414, 5.537], [1.884, 4.379, 10.035], [9.148, 9.21, 11.0], [4.306, 6.373, 5.67], [8.108, 4.556, 6.725], [7.948, 8.412, 7.358], [8.141, 2.042, 5.473], [10.082, 9.22, 12.319], [7.743, 2.654, 9.312], [5.374, 3.952, 14.021], [8.57, 5.929, 8.909], [4.784, 8.098, 15.029], [8.178, 8.204, 5.737], [6.497, 0.084, 10.442], [1.36, 10.481, 7.942], [1.685, 6.778, 5.543], [3.057, 1.724, 10.02], [6.303, 9.422, 9.338], [3.128, 6.554, 10.374], [8.206, 0.493, 6.027], [6.148, 6.028, 7.474], [8.69, 3.771, 11.827], [6.993, 0.261, 7.122], [8.847, 2.86, 10.487], [0.702, 8.556, 13.311], [1.627, 2.932, 8.071], [8.802, 3.104, 6.55], [10.022, 9.543, 9.646], [5.395, 8.51, 7.055], [6.852, 3.969, 8.976], [7.079, 3.722, 12.129], [3.34, 4.996, 15.258], [9.749, 0.4, 6.541], [2.838, 5.842, 6.197], [2.635, 3.101, 9.31], [4.883, 5.272, 14.869], [5.205, 6.7, 14.186], [6.639, 9.308, 7.79], [1.596, 1.596, 5.851], [9.293, 6.395, 10.299], [2.412, 4.269, 5.911], [4.935, 9.421, 14.033], [5.074, 0.222, 11.234], [9.667, 7.594, 5.548], [8.064, 9.692, 5.032], [2.999, 5.388, 9.268], [0.899, 9.18, 8.792], [7.376, 5.182, 8.042], [5.862, 5.076, 16.15], [9.09, 5.28, 11.446], [3.951, 4.063, 8.957], [5.199, 6.524, 22.004], [4.869, 8.273, 23.815], [3.72, 10.024, 23.389], [7.678, 4.774, 23.768], [9.328, 10.362, 18.128], [10.122, 8.276, 23.812], [7.72, 10.027, 21.809], [6.88, 9.855, 18.07], [1.056, 1.274, 22.282], [6.783, 6.643, 18.2], [6.313, 4.773, 22.29], [1.125, 2.049, 14.666], [3.723, 3.023, 23.386], [2.425, 4.779, 23.765], [0.231, 7.424, 14.344], [7.726, 6.518, 21.807], [6.815, 3.013, 18.037], [7.962, 10.081, 19.779], [5.196, 3.024, 21.996], [5.195, 10.026, 22.004], [10.448, 6.527, 21.999], [2.424, 1.274, 23.755], [10.121, 4.779, 23.815], [2.746, 9.946, 19.666], [1.289, 8.235, 20.077], [8.976, 6.524, 23.392], [6.311, 1.276, 22.293], [10.119, 1.27, 23.81], [8.975, 3.025, 23.397], [0.671, 4.412, 16.181], [2.471, 3.028, 21.802], [10.608, 1.327, 18.707], [10.56, 4.719, 18.375], [7.726, 3.024, 21.81], [6.634, 1.24, 20.114], [10.447, 3.028, 22.006], [1.342, 1.298, 20.227], [8.152, 10.241, 16.428], [10.441, 10.024, 21.994], [7.68, 8.273, 23.76], [9.947, 3.177, 15.028], [2.471, 10.021, 21.802], [2.475, 6.523, 21.802], [8.002, 3.039, 19.713], [2.69, 6.578, 19.643], [4.865, 1.278, 23.814], [5.301, 8.235, 18.441], [3.723, 6.523, 23.39], [9.332, 6.316, 17.972], [2.802, 3.002, 19.708], [8.041, 6.48, 19.742], [4.054, 6.651, 18.11], [6.683, 4.767, 20.175], [4.103, 9.822, 18.113], [1.062, 4.778, 22.288], [3.852, 8.238, 20.015], [2.428, 8.276, 23.759], [4.056, 3.025, 17.866], [9.103, 8.297, 19.724], [8.974, 10.023, 23.391], [7.677, 1.278, 23.77], [10.469, 8.376, 18.296], [6.572, 8.332, 20.155], [4.868, 4.77, 23.809], [1.06, 8.277, 22.284], [6.309, 8.275, 22.29], [3.745, 4.774, 19.937], [6.34, 1.642, 13.554], [9.484, 2.994, 18.199], [9.148, 1.321, 20.101], [9.155, 8.478, 16.57], [3.778, 1.255, 19.863], [1.276, 4.807, 19.983], [2.752, 0.844, 12.428], [6.242, 0.828, 16.067], [3.27, 7.953, 15.465], [6.922, 3.034, 15.836], [5.858, 8.144, 16.262], [9.515, 3.28, 13.111], [1.26, 10.05, 18.228], [2.611, 3.055, 16.18], [6.12, 0.112, 14.432], [5.324, 4.836, 18.413], [1.698, 6.55, 15.7], [1.312, 6.704, 17.954], [5.313, 1.153, 18.268], [8.86, 1.664, 15.806], [8.493, 4.514, 15.498], [9.155, 4.765, 19.905], [1.345, 9.781, 14.186], [7.656, 9.765, 14.527], [2.256, 0.756, 14.109], [7.862, 6.639, 16.238]]}, "run_times": ["melt and quench of 2 cells with the learned potential PET-MAD, 64 runs (165 atoms): 3,140 to 6,475 s each on 4 vCPUs (AMD EPYC, Intel Xeon).", "r²SCAN relaxation in VASP, 128 runs (165 atoms): 1,196 to 7,557 s each on 16 vCPUs (AMD EPYC, Intel Xeon).", "HSE06 single point in VASP, 4 runs (165 atoms): 1,632 to 2,377 s each on 16 vCPUs (AMD EPYC)."]}